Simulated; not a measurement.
{"formula": "RuRh6Pd", "space_group": "P4/mmm", "property": "electric field gradients and quadrupole couplings", "method": {"name": "r²SCAN", "program": "our DFT code", "known_error": "In our tests on 74 crystals, 83 quadrupole couplings of various elements lay typically 10% from the measured ones, and within 25% four times in five, though small ones can be far off."}, "notes": ["The gradients are for atoms at rest. Vzz is the tensor's principal value of largest size. A coupling is the size of eQVzz/h, for the isotope's tabulated quadrupole moment Q (Stone, IAEA, INDC(NDS)-0833, 2021). A site's number counts its element's sites in the structure's order.", "The gradient at Pd is what is left of large parts that cancel. In our repeats of gradients over 0.3 × 10²¹ V/m² that passed our other checks, our DFT code's and VASP's sizes differed by over a quarter at 3 of 36 sites of Pd and 12 of 55 of Pt."], "caution": "Some of these results are doubtful; see the notes after them.", "values": {"sites": {"Ru": {"Vzz_1e21_V_per_m2": -0.76, "asymmetry": 0.0, "isotope": "101Ru", "quadrupole_coupling_size_MHz": 8.49, "highest_NQR_line_MHz": 2.55}, "Rh1": {"Vzz_1e21_V_per_m2": -1.32, "asymmetry": 0.0}, "Rh2": {"Vzz_1e21_V_per_m2": 1.32, "asymmetry": 0.0}, "Rh3": {"Vzz_1e21_V_per_m2": null}, "Pd": {"Vzz_1e21_V_per_m2": -0.38, "asymmetry": 0.0, "Vzz_axis": "along c", "isotope": "105Pd", "quadrupole_coupling_size_MHz": 6.05, "highest_NQR_line_MHz": 1.82}}}, "structure": {"cell": {"a": 3.805, "c": 7.64}, "sites": [["Ru", "1a", 0, 0, 0], ["Rh", "1c", 0.5, 0.5, 0], ["Rh", "1d", 0.5, 0.5, 0.5], ["Rh", "4i", 0, 0.5, 0.2434], ["Pd", "1b", 0, 0, 0.5]], "relaxed_in": "r²SCAN", "starting_structure": "a calculated one from the Alexandria database"}, "ground_state": {"method": "r²SCAN", "program": "our DFT code", "energy_above_hull_meV_per_atom": 34, "magnetic_order": "none"}, "notes_on_the_results": {"notes": ["In 10²¹ V/m², Vzz comes out as −0.11 (asymmetry 0.74) at Rh3. That isn't given as a value, since it changes much with the k-points.", "At Pd, a coarser mesh of k-points changes the gradient by 16%.", "By Löwdin's projections, Pd's d orbitals hold 9.17 electrons, and dxy + dx²−y² − (dxz + dyz)/2 − dz² is −0.04, with z along the axis of Vzz. These counts move charge from anions to cations, so they compare only between sites with like neighbours, and to about 0.03 electron. A positive imbalance makes Vzz more positive, but uneven p orbitals, which aren't counted, often outweigh it.", "At Ru, Rh1 and Rh2, a coarser mesh of k-points may change the gradient by up to a quarter, or by 0.04 × 10²¹ V/m² where it is small."]}, "run_times": {"this_property": ["Our DFT code, r²SCAN single point with electric field gradients (8 atoms, 3,584 k-points): 19 s on 16 vCPUs (AMD EPYC).", "Our DFT code, r²SCAN single point with electric field gradients (8 atoms, 1,690 k-points): 26 s on 4 vCPUs (AMD EPYC).", "Our DFT code, r²SCAN single point (8 atoms, 810 k-points): 26 s on 4 vCPUs (AMD EPYC).", "Together these used 8.5 vCPU-minutes."]}}